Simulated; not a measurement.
{"property": "formation energy and charge levels of a defect in a 2D semiconductor or insulator", "host": "monolayer ZrS₂ (1T)", "formula": "ZrS2", "defect": "an adatom of C", "symbol": "C_ad", "series": ["Adatoms on monolayer ZrS₂, with what is put in changing", "Monolayers with C as an adatom, with the host changing"], "method": "Plane-wave PAW DFT in our DFT code, on a free-standing monolayer that repeats only in its plane, with no symmetry and no vibrations. r²SCAN+rVV10 made 115 rough relaxations in a cell of 36 sites at one k-point, from different sites, remade bonds, random moves and net spins, and from the lowest neutral shapes among 120 relaxations in a learned potential. The search had no starts from the learned potential PET-MAD. In 3,051 other cases its starts gave a neutral form over 0.1 eV (4% of a typical gap) below the other first starts' in 1.0%, and such a form of another defect in 2.4%. That test covered only neutral states. r²SCAN+rVV10 relaxed the lowest few at each charge in the main cell of 108 sites at Γ, and HSE06, which has no dispersion here, relaxed the lowest few of those, and each charge's shape at the next. r²SCAN+rVV10 also tried HSE06's lowest. rev-vdW-DF2 relaxed only r²SCAN+rVV10's lowest, or failing that HSE06's. Each of these three functionals has its own lattice, which is held. Forces were brought under 0.025 eV/Å. The charges from −2 to +2 were tried. The screened hybrid is a single point on HSE06's structure. It is r²SCAN with a share of exact exchange that follows the sheet's calculated screening, from 9% at short range to 100% at long range. Spin–orbit coupling is only in the values that name it, which are single points with any moment along the normal. Each listed charge's lowest state in the main cell was tested by our DFT code's search for lower electronic states. A charged cell is corrected to a lone defect by our own form of the dielectric-slab correction (after Komsa and others, Phys. Rev. X 4, 031044), with r²SCAN+rVV10's static polarisabilities and the far atoms' potentials.", "lab_check_and_known_error": "This kind missed its lab check for levels, sites and ionisation energies, and passed it for the type of doping. The levels were measured by tunnelling in Mo and W dichalcogenides on substrates, while these sheets are free, and are themselves uncertain by 0.1 to 0.35 eV. With spin–orbit shifts added, HSE06's one-electron levels missed 21 measured depths by 0.30 eV on average (14% of the gap, against a mark of 10%), mostly by being shallower, and ordered 87% of clearly different pairs rightly. Its charge transition levels missed 12 by 0.29 eV (15%), the screened hybrid's by 0.27 (14%), and both ordered only 55% rightly. HSE06 had the measured type of doping in 24 of 26 cases, and the site, shape or spin in 10 of 14, some of them measured on thicker crystals, and two hosts' ionisation energies missed by 3% on average. Before doubtful measurements were set aside those were 25 of 29, 10 of 15 and, for three hosts, 6%. No formation energy was checked against a measurement. In r²SCAN+rVV10, and mostly in Mo and W dichalcogenides, a cell about twice as large moved formation energies and levels by 0.02 eV on average (under 1% of the mean energy or gap), though a shallow carrier's can move by 0.2. In that functional VASP repeated 49 formation energies to 0.02 eV on average (0.7% of their mean size), and 99 levels to under 0.01 eV (0.3% of the gap). In 59 cases from across this kind, a search with three times the starts found an HSE06 state that was over 0.1 eV lower (4% of a typical gap) at 10 of 195 charges, by up to 0.85 eV, though at none in a Mo or W dichalcogenide.", "definitions": "A defect counts as named while its guests stay near their sites and no other atom leaves its own by most of a bond. Other defects of the same atoms, such as swaps, weren't searched in full. Charge transition levels are thermodynamic, between the lowest shapes and spins found at each charge, and include the weakly screened energy of charging a sheet in vacuum. Of the band gaps, only the screened hybrid's and G₀W₀'s have that energy too, so a level just beyond another method's edge (a negative depth) can be inside a free sheet's gap. The screened hybrid's depths can be a few tenths of an eV too large, as its gap is mostly wider than G₀W₀'s and lacks spin–orbit coupling. A substrate or a dielectric would narrow the gap, and make donors and acceptors shallower. A carrier spreads over the cell if its mean weight on the outer half of the atoms is over 60% of that on all. A charge that is only such a carrier isn't counted, and a method that doesn't hold a charge has no value for its levels. A defect that is positive at mid-gap acts as a donor, and one that is negative as an acceptor, while a neutral one may still be a deep trap. There two charges are given where a level lies within 0.1 eV, and a neutral defect's spread carrier counts as given up. The screening length is 2π times the in-plane polarisability. One-electron levels are Kohn–Sham eigenvalues above that method's valence band, aligned by the far atoms with no charge correction. They're among the ten bands on either side of the last filled one, less those that spread over the cell. Without spin or spin–orbit coupling each holds two electrons. HSE06's solid reservoirs have r²SCAN+rVV10's cells, which are scaled to its own minimum unless they hold layers, chains or molecules. In a limit that is rich in one of the host's elements, the monolayer sets the other's, and no further compound is considered. A method in which the monolayer is unstable against its elements has no such limits. Heights count from the bent sheet, and nearest atoms are in Å from the defect's middle, with z along the normal. Moments are Hirshfeld's. A small v is a vacancy.", "notes": ["In HSE06 and r²SCAN+rVV10 neutral C_ad is metastable, since the same atoms are lower as another defect, which is described at the end. No barrier between them was calculated, and no other neutral value is of that form.", "At the charge +2 the atoms ended as another defect than HSE06's, or didn't settle, in rev-vdW-DF2, so those values are left out.", "At the charge +1 the atoms ended in HSE06 as another defect than when neutral, or didn't settle, so the levels and the stable charges leave it out.", "At the charge 0 the atoms ended as another defect than HSE06's, or didn't settle, in rev-vdW-DF2, so those values are left out.", "At the charge -2, HSE06 didn't hold a further electron at the defect, though a run held it with the same atoms as another defect."], "host_values": {"lattice_constants_Å": {"HSE06": [3.678], "r²SCAN+rVV10": [3.678], "rev-vdW-DF2": [3.664]}, "bonds_in_HSE06_Å": {"Zr–S": [2.56]}, "band_gap_eV": {"HSE06": 2.05, "screened hybrid": 2.86, "r²SCAN+rVV10": 1.54, "rev-vdW-DF2": 1.14, "r²SCAN+rVV10 with spin–orbit coupling": 1.49, "G₀W₀ from r²SCAN, on HSE06's structure": 2.77}, "valence_band_from_the_vacuum_eV": {"HSE06": -7.11, "screened hybrid": -7.51, "r²SCAN+rVV10": -6.8, "rev-vdW-DF2": -6.59, "r²SCAN+rVV10 with spin–orbit coupling": -6.76}, "static_screening_length_in_r²SCAN+rVV10_Å": 122.3, "carriers_trapped_by_the_perfect_sheet": {"about": "In the same cells and methods, the sheet with no defect was searched for a pair of holes or of electrons that traps itself, from joined atoms and broken bonds, and in HSE06 for a single carrier, from a few distortions. A positive depth means that they are lower trapped than in the band, and a negative one that the state is metastable. No barrier to trapping was calculated, and none of this was checked against a measurement.", "states": [{"carriers": "two holes", "structure_in_HSE06": "Of the host's atoms, these have drawn together: S–S from 3.68 to 2.08 Å. Of the host's atoms, these have drawn apart: S–Zr from 2.56 to 3.67 Å (×2). The sheet bends by 0.3 Å across the cell.", "transition": "(+2/0)", "above_the_valence_band_eV": {"HSE06": -0.04, "screened hybrid": 0.24, "r²SCAN+rVV10": -0.44}}]}, "formation_energy_eV_per_formula_unit": {"HSE06": -5.29, "r²SCAN+rVV10": -5.19, "rev-vdW-DF2": -4.7}}, "formation_energy_when_neutral_eV": {"caution": "Some of these results are doubtful; see the notes after them.", "from graphite": {"HSE06": 5.04, "r²SCAN+rVV10": 4.93}, "notes_on_the_results": {"caution": ["At the charge 0 the same atoms were 1.2 eV lower as another defect, in HSE06, which isn't counted."]}}, "energy_released_as_the_free_neutral_atom_joins_the_sheet_eV": {"HSE06": 2.65, "r²SCAN+rVV10": 2.78}, "charge_with_the_Fermi_level_at_mid_gap": {}, "charges_stable_within_the_gap": {"HSE06": [2, 0], "screened hybrid": [2, 0, -1]}, "charge_transition_levels": [{"transition": "(+2/0)", "caution": "Some of these results are doubtful; see the notes after them.", "from_the_vacuum_eV": {"HSE06": -5.85, "screened hybrid": -5.9, "r²SCAN+rVV10": -5.9, "r²SCAN+rVV10 with spin–orbit coupling": -5.9}, "above_the_valence_band_eV": {"HSE06": 1.26, "screened hybrid": 1.61, "r²SCAN+rVV10": 0.9, "r²SCAN+rVV10 with spin–orbit coupling": 0.86}, "below_the_conduction_band_eV": {"HSE06": 0.79, "screened hybrid": 1.25, "r²SCAN+rVV10": 0.64, "r²SCAN+rVV10 with spin–orbit coupling": 0.64}, "notes_on_the_results": {"caution": ["At the charge +2 the same atoms were 0.2 eV lower as another defect, in HSE06, which isn't counted. At the charge 0 the same atoms were 1.2 eV lower as another defect, in HSE06, which isn't counted. The charge +1 is left out, and may be lower than both at this level, which therefore doesn't show a negative U."]}}, {"transition": "(0/-1)", "caution": "Some of these results are doubtful; see the notes after them.", "from_the_vacuum_eV": {"HSE06": -4.86, "screened hybrid": -5.02, "r²SCAN+rVV10": -5.02, "r²SCAN+rVV10 with spin–orbit coupling": -5.02}, "above_the_valence_band_eV": {"HSE06": 2.25, "screened hybrid": 2.49, "r²SCAN+rVV10": 1.78, "r²SCAN+rVV10 with spin–orbit coupling": 1.73}, "below_the_conduction_band_eV": {"HSE06": -0.19, "screened hybrid": 0.37, "r²SCAN+rVV10": -0.24, "r²SCAN+rVV10 with spin–orbit coupling": -0.24}, "notes_on_the_results": {"caution": ["At the charge -1 the carrier is lower when spread over the cell in HSE06 and r²SCAN+rVV10, where a higher state that holds it is counted. At the charge 0 the same atoms were 1.2 eV lower as another defect, in HSE06, which isn't counted. At the charge -1 the same atoms were 2.5 eV lower as another defect, in HSE06, which isn't counted."]}}], "agreement_of_the_methods": "HSE06 and r²SCAN+rVV10 agree on the sign of the formation energy from the elements, and span 0.11 eV, or 2% of the largest. From the vacuum, the 3 functionals' (+2/0) levels span 0.05 eV, or 2% of HSE06's gap. From the vacuum, the 3 functionals' (0/-1) levels span 0.16 eV, or 8% of HSE06's gap.", "states": [{"charge": 2, "method": "HSE06", "net_spin_μB": 0, "structure": "One C lies 1.39 Å from the sheet's middle plane, bridging two atoms, with 2 S at 1.67 and 1.70 Å and 2 Zr at 2.22 and 2.62 Å. Of the host's atoms, these have drawn apart: S–Zr from 2.56 to 3.03 Å, S–Zr from 2.56 to 3.24 Å and S–Zr from 2.56 to 3.77 Å. The sheet bends by 0.2 Å across the cell.", "Bader_charges_e": ["C -0.82"], "one_electron_levels_in_the_gap_eV": {"HSE06": ["1.65: empty, 52% on S, 28% on Zr, 20% on C"], "r²SCAN+rVV10 with spin–orbit coupling": ["0.96 (×2): empty"]}, "charge_correction_eV": 1.8, "nearest_atoms": ["C 0.00 0.00 1.33", "S 1.35 0.82 1.85", "S -0.46 -1.61 1.62", "Zr -0.64 1.81 0.20", "Zr 1.24 -1.37 -0.53", "S -2.71 0.83 1.44", "S -0.71 -0.14 -1.54", "Zr -2.66 -1.17 -0.15", "S 2.88 -2.29 1.16"]}, {"charge": 0, "method": "HSE06", "net_spin_μB": 0, "structure": "One C lies 0.39 Å beyond the sheet's outer plane of atoms, bridging two atoms, with 2 S at 1.75 Å and 1 Zr at 2.04 Å. The sheet bends by 0.2 Å across the cell.", "Bader_charges_e": ["C -0.64"], "one_electron_levels_in_the_gap_eV": {"HSE06": ["0.29: filled, 61% on S, 21% on Zr, 18% on C", "1.11: filled, 43% on S, 32% on C, 25% on Zr"], "r²SCAN+rVV10 with spin–orbit coupling": ["0.27 (×2): filled", "0.93 (×2): filled"]}, "nearest_atoms": ["C 0.00 0.00 1.73", "S 0.26 1.71 1.47", "S -1.35 -1.08 1.47", "Zr 0.69 -0.40 -0.15", "S 2.59 -1.49 1.27", "S -1.25 0.72 -1.63", "S -3.15 1.82 1.20", "Zr -3.18 -0.24 -0.32", "Zr -1.38 2.87 -0.32"], "next_states_found": [{"higher_by_eV": {"HSE06": 0.29}, "net_spin_μB": 0, "structure": "One C lies 0.91 Å beyond the sheet's outer plane of atoms, with 1 S at 1.70 Å and 1 Zr at 2.22 Å."}]}, {"charge": -1, "method": "HSE06", "net_spin_μB": 1, "structure": "One C lies 0.90 Å beyond the sheet's outer plane of atoms, with 1 S at 1.71 Å and 1 Zr at 2.15 Å. The sheet bends by 0.2 Å across the cell.", "largest_moments_μB": ["C 0.43", "Zr 0.14", "S 0.13", "Zr 0.06", "Zr 0.06"], "Bader_charges_e": ["C -0.54"], "one_electron_levels_in_the_gap_eV": {"HSE06": ["0.89: up, filled, 44% on C, 30% on S, 26% on Zr", "1.21: up, filled, 36% on S, 34% on C, 30% on Zr", "1.19: down, filled, 43% on C, 30% on Zr, 27% on S"], "r²SCAN+rVV10 with spin–orbit coupling": ["0.77: filled", "1.02: filled", "1.08: filled"]}, "charge_correction_eV": 0.47, "nearest_atoms": ["C 0.00 0.00 2.50", "S 1.37 -0.70 1.75", "Zr -0.64 0.46 0.50", "S -2.74 -0.67 1.62", "S -0.71 2.83 1.62", "Zr 1.08 -2.72 0.08", "Zr 2.95 0.54 0.09", "S -0.72 -3.78 1.54"]}], "lowest_neutral_shapes_of_the_search": [{"method": "r²SCAN+rVV10, roughly, in the small cell", "above_the_lowest_eV": 0.0, "net_spin_μB": 0, "structure": "One C lies 0.53 Å beyond the sheet's outer plane of atoms, bridging two atoms, with 2 S at 1.79 Å and 1 Zr at 2.11 Å."}, {"method": "r²SCAN+rVV10, roughly, in the small cell", "above_the_lowest_eV": 0.19, "net_spin_μB": 0, "structure": "One C lies 0.86 Å beyond the sheet's outer plane of atoms, with 1 S at 1.72 Å and 1 Zr at 2.23 Å."}], "the_same_neutral_atoms_as_another_defect": {"lower_by_eV": {"HSE06": 1.24, "r²SCAN+rVV10": 1.3}, "method": "HSE06", "net_spin_μB": 2, "structure": "One S lies 0.87 Å outwards and 0.65 Å sideways from a site of S, with 1 C at 1.61 Å and 2 Zr at 2.83 and 2.85 Å. From it, that site's other neighbours are 1 Zr at 3.80 Å. One C lies 0.37 Å inwards and 0.35 Å sideways from a site of S, with 1 S at 1.61 Å and 3 Zr at 2.21 and 2.45 (×2) Å. The sheet bends by 0.1 Å across the cell."}, "run_times": ["r²SCAN+rVV10 single point in our DFT code (36 atoms): 11 s on 4 vCPUs (AMD EPYC).", "r²SCAN+rVV10 rough relaxations of the search, up to eight in turn, in our DFT code, 20 runs (37 atoms): 82 to 1,347 s each on 4 vCPUs (AMD EPYC 9755).", "relaxations with a learned potential, and not DFT (37 atoms): 9 s on one shared H100.", "r²SCAN+rVV10 single point in our DFT code, 6 runs (108 to 109 atoms): 29 to 143 s each on 16 vCPUs (AMD EPYC, AMD EPYC 9755).", "r²SCAN+rVV10 relaxation in our DFT code, 13 runs (109 atoms): 114 to 498 s each on 16 vCPUs (AMD EPYC 9755, Intel Xeon 6975P-C).", "HSE06 single point in our DFT code (108 atoms): 15 s on one H200.", "HSE06 relaxation in our DFT code, 18 runs (109 atoms): 14 to 33 s each on one H100.", "r²SCAN+rVV10 search for a lower electronic state in our DFT code, 5 runs (109 atoms): 339 to 633 s each on 16 vCPUs (AMD EPYC 9755).", "HSE06 search for a lower electronic state in our DFT code, 6 runs (109 atoms): 28 to 43 s each on one H100.", "screened hybrid single point in our DFT code (108 atoms): 24 s on one H100.", "screened hybrid single point with a search for a lower electronic state in our DFT code, 4 runs (109 atoms): 41 to 98 s each on one H100.", "rev-vdW-DF2 single point in our DFT code (108 atoms): 21 s on 16 vCPUs (AMD EPYC).", "rev-vdW-DF2 relaxation with a search for a lower electronic state in our DFT code, 4 runs (109 atoms): 291 to 370 s each on 16 vCPUs (AMD EPYC 9755).", "r²SCAN+rVV10 spin–orbit single point in our DFT code (108 atoms): 16 s on one H200.", "r²SCAN+rVV10 spin–orbit single point with a search for a lower electronic state in our DFT code, 4 runs (109 atoms): 17 to 32 s each on one H100."]}